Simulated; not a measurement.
{"formula": "Dy2O3", "space_group": "Ia-3", "property": "point defect", "of": {"defect": "interstitial Li"}, "method": {"name": "HSE06 supercell at one k-point, with the atoms relaxed from where r²SCAN left them after a search in PBEsol, and corrected for its size, with r²SCAN's changes of energy in a larger supercell of 160 atoms", "program": "VASP 6.6.1, with our DFT code for the band gap and the permittivities, and pydefect 0.10.1 for the correction", "known_error": "This sort of defect wasn't checked systematically, but donors' levels deeper than 0.1 eV were 0.3 eV from measured ones on average, and anion vacancies' 0.5 eV; those tests had no larger supercell and no relaxation in the hybrid."}, "notes": ["Charges from +1 to −1 were calculated, in a supercell of 80 atoms whose images lie 10.6 Å apart. There, at one mean-value k-point, away from Γ, VASP relaxed eight defect structures with PBEsol, and then, with r²SCAN, the best at each charge that the defect held. A relaxation stops, often at its first step in the second functional, once it is predicted to gain under 4 meV more in the first or 8 meV in the second, and that gain is counted. One that runs out of steps may have up to 50 meV left. The size correction (after Kumagai and Oba) uses a static permittivity of 12.8.", "A charge more negative than 0 would be unusual for this defect, and isn't counted. Its last electrons may be trapped on the host's atoms beside it.", "Only its likeliest places were calculated, so a lower one may have been missed. Only the nearest neighbours are listed, so longer bonds may be left out.", "The remaining notes are on the crystal's structure and ground state.", "Dy is calculated as trivalent, with its 4f electrons held in the core, so their moment and levels are left out. Its PAW file is pslibrary's, regenerated with an added f projector that was set by agreement with VASP.", "The gap in r²SCAN is usually too narrow, but the 4f levels that are left out, above all Pr's and Tb's, can really lie inside a wide gap, and make the real one narrower still."], "caution": "Some of these results are doubtful; see the notes after them.", "values": {"host_band_gap_eV": 5.48, "stable_charges": [1, 0], "further_charges_may_be_stable": true, "transition_levels": [{"charges": "+1/0", "above_valence_band_eV": 5.03, "below_conduction_band_eV": 0.45}], "capture_of_a_carrier": {"charge_before": 0, "captures": "hole", "zero_phonon_line_eV": 5.03, "relaxation_energy_eV": 1.22, "mean_phonon_energy_meV": 48, "huang_rhys_factor": 25.6, "classical_barrier_to_nonradiative_capture_eV": 2.98, "emission_peak_if_radiative_eV": 3.81, "emission_width_at_300_K_eV": 0.67}}, "structure": {"cell": {"a": 10.598}, "sites": [["Dy", "8a", 0, 0, 0], ["Dy", "24d", 0.2825, 0, 0.25], ["O", "48e", 0.0986, 0.141, 0.6295]], "relaxed_in": "r²SCAN", "starting_structure": "a calculated one from the Materials Project"}, "ground_state": {"method": "r²SCAN", "program": "our DFT code", "energy_above_hull_meV_per_atom": 0, "magnetic_order_without_4f_moments": "none"}, "notes_on_the_results": {"notes": ["VASP then relaxed the perfect cell and four of the defect's structures in HSE06, on the same lattice. The perfect cell's atoms moved by up to 0.01 Å, which gained 0.01 eV, and the defect's structures were given the same moves beforehand. The valence-band top is the perfect cell's highest level, moved by r²SCAN's step from its k-point to the true top, and the gap of 5.5 eV is HSE06's by our DFT code. The 4f electrons of Dy are held in the core, so any band edge, level or trapping that they would bring is left out.", "With r²SCAN, VASP also relaxed the states that are stable or nearly so in a larger supercell, of 160 atoms whose images lie 15.0 Å apart, and corrected them likewise. That changed their energies by 0.00 eV at +1, −0.01 eV at 0 and 0.00 eV at −1. HSE06 wasn't run in that cell, and its energies at those charges are given the same changes.", "As the Fermi level rises through the gap, the defect's charge seems to go from +1 to 0, then −1. (+1/0) lies 5.03 eV above the valence-band top and 0.45 eV below the conduction-band bottom. (0/−1) isn't settled, and came out 5.42 eV above the valence-band top and 0.07 eV below the conduction-band bottom.", "Counting from the valence-band top, the study from r²SCAN's energies, in the same gap, has (+1/0) at 4.85 eV. That study's energy at a charge of 0 isn't plain r²SCAN's, whose self-interaction tends to spread a carrier. The trapped electron's energy is taken from its orbital, as calculated in the same structure without that carrier. Not all of that study's levels are settled.", "At a charge of +1, it has 4 O at 1.84 to 2.19 Å. At a charge of 0, with one unpaired electron and 78% of the atoms' spin on four Dy, it has 3 O at 1.82 to 2.03 Å. At a charge of −1, it has 3 O at 1.82 to 1.96 Å.", "The defect's own relaxation in HSE06 gained 0.00 eV at +1, 0.01 eV at 0 and 0.02 eV at −1. With self-interaction taken out, the study in r²SCAN traps an electron 0.64 eV from the conduction-band bottom, at a charge of 0. Methods can differ by half an eV or more on such a carrier, even on one structure.", "At a charge of 0 the defect can capture a hole from the valence-band top, which frees 5.03 eV. The atoms then move, by 3.7 amu^½ Å in mass-weighted distance, and give 1.22 eV to phonons, so the emission peaks at 3.81 eV. Of that relaxation, 0.26 eV is the correction for the cell's size, mostly for the ions' polarisation beyond it. The motion and its forces are only those within the cell. By the forces that set off that motion, the phonons' mean energy is 48 meV, and so the Huang–Rhys factor is 26. That makes the band 0.57 eV wide at half its height in the cold, and 0.67 eV at 300 K. The two states' parabolas cross 3.0 eV up, which is the classical barrier to capture without light. Any error in HSE06's gap passes into these energies. Stiff modes rule the phonons' mean energy, so the Huang–Rhys factor is a lower bound. In our one test, HSE06 put the emission of C in GaN 0.6 eV too low.", "No starting structure put a second electron into the first one's distortion, so a state with two may lie lower than any here, which would deepen its level or add one.", "HSE06 often makes so wide a gap too narrow, by a few tenths of an eV or, in the widest, by over 2 eV, so levels may lie further from one edge or both than is given, and one just inside the true gap may be missed.", "The remaining notes are on the crystal's structure and ground state.", "Only estimates put some other structures of this formula higher, so one may still be lower. They rest partly on a stored DFT result in VASP's r²SCAN+rVV10, shifted by a fit to the scale of our DFT code's r²SCAN, and partly on a structure that a learned potential relaxed, and DFT didn't."]}, "run_times": {"this_property": ["Our DFT code, r²SCAN single point (40 atoms, 3×3×3 k-mesh): 10 s on 4 vCPUs (AMD EPYC).", "Our DFT code, HSE06 single point with band energies (40 atoms, 2×2×2 k-mesh, bands at 2 k-points): 2.6 min on 16 vCPUs (AMD EPYC).", "Our DFT code, r²SCAN single point with band energies (40 atoms, 32 k-points, bands at 4 k-points): 18 s on 4 vCPUs (AMD EPYC).", "Our DFT code, r²SCAN DFPT Γ-point phonons, permittivity and Born charges with their ground state (40 atoms, 3×3×3 k-mesh): 9.3 min on 16 vCPUs (AMD EPYC).", "pydefect, finite-size charge corrections, 22 runs: 2 to 4 s each on 4 vCPUs, summing to 54 s.", "Its runs, timed or not, include those on the perfect crystal, and the semilocal search for the defect's structures."]}}